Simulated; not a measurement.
{"formula": "Sc2AgAl2", "space_group": "C2/m", "property": "relaxed structure and formation energy", "method": {"name": "r²SCAN", "program": "dft", "known_error": "On alloys and other crystals with few anions or none in our tests, it missed measured formation enthalpies by 0.05 eV per atom and volumes by 1.5% on average. Its competing phases and elements may have used any of our builds. Put on one zero, their energies agreed within 0.13 meV per atom in nine of ten, but about one magnetic run in fifty ended in another state."}, "notes": ["A learned potential took the relaxation's first steps, and DFT finished it. No distortion of lower symmetry was looked for, except any that an order of spins or orbitals brings, so the crystal may be unstable against one.", "The hull is built from a list of measured and predicted phases of these elements, in the same method. Most of those were relaxed by a learned potential and then loosely by DFT, which in a few left the potential's cell as it was.", "In our tests the cohesive energies of 22 transition metals missed by 0.4 eV per atom on average, and a compound carries its elements' errors in proportion.", "The states at the Fermi level are averaged over about 0.1 eV.", "A label such as Sc1 counts that element's sites, in the structure's order.", "The formation energy is relative to hcp Sc (ferromagnetic in r²SCAN, unlike the real metal; the moments lower that metal by about 40 meV per Sc atom), fcc Ag and fcc Al.", "Our list of phases has no other structure of this formula, so none was compared."], "structure": {"cell": {"a": 10.204, "b": 4.467, "c": 9.358, "beta": 112.48}, "sites": [["Sc", "4i", 0.0272, 0, 0.3413], ["Sc", "4i", 0.1658, 0, 0.0838], ["Ag", "4i", 0.2704, 0, 0.6589], ["Al", "4i", 0.3665, 0, 0.4096], ["Al", "4i", 0.4716, 0, 0.1301]], "relaxed_in": "r²SCAN", "before_relaxation": {"source": "a calculated one from the Alexandria database", "space_group": "C2/m", "cell": {"a": 10.241, "b": 4.508, "c": 9.277, "beta": 112.03}, "sites": [["Sc", "4i", 0.0285, 0, 0.3411], ["Sc", "4i", 0.1653, 0, 0.0793], ["Ag", "4i", 0.2694, 0, 0.6633], ["Al", "4i", 0.3672, 0, 0.4088], ["Al", "4i", 0.4707, 0, 0.131]]}}, "values": {"formation_energy_eV_per_atom": -0.38, "energy_above_hull_meV_per_atom": 60, "cohesive_energy_eV_per_atom": 4.0, "band_gap_eV": 0.0, "states_at_fermi_level_per_eV_per_atom": 0.61, "unenhanced_sommerfeld_coefficient_mJ_per_K2_per_mol_of_atoms": 1.43, "density_g_per_cm3": 4.24, "volume_Å3_per_atom": 19.71, "magnetic_order": "none", "dimensions_of_bonding": 3, "is_polar": false, "nearest_neighbours_Å": {"Ag–Al": 2.58, "Sc–Al": 2.89}, "neighbours": {"Sc1": "7 Al at 2.89 to 3.27 Å, 4 Ag (3 at 3.04 and 1 at 3.06 Å) and 2 Sc at 3.22 and 3.23 Å", "Sc2": "6 Al at 2.95 to 3.12 Å, 4 Sc (1 at 3.14, 1 at 3.23 and 2 at 3.53 Å) and 2 Ag at 3.16 Å", "Ag": "4 Al (2 at 2.58, 1 at 2.62 and 1 at 2.86 Å) and 6 Sc (3 at 3.04, 1 at 3.06 and 2 at 3.16 Å)", "Al1": "3 Ag (2 at 2.58 and 1 at 2.86 Å), 2 Al at 2.60 and 3.18 Å and 6 Sc at 2.95 to 3.27 Å", "Al2": "1 Ag at 2.62 Å, 2 Al at 2.71 and 3.18 Å and 7 Sc at 2.89 to 3.12 Å"}, "shortest_distances_of_other_pairs_Å": {"Ag–Ag": 3.61}, "lowest_mixture_of_other_formulas": [{"formula": "Sc2AgAl3", "space_group": "P6_3/mmc", "share_of_atoms": 0.4, "formation_energy_eV_per_atom": -0.475, "structure_is_from": "our own calculations"}, {"formula": "ScAl", "space_group": "Pbam", "share_of_atoms": 0.4, "formation_energy_eV_per_atom": -0.479, "structure_is_from": "OQMD"}, {"formula": "ScAg2", "space_group": "I4/mmm", "share_of_atoms": 0.2, "formation_energy_eV_per_atom": -0.292, "structure_is_from": "the Materials Project"}], "energy_above_that_mixture_meV_per_atom": 60}, "notes_on_the_results": {"notes": ["No lower state came from starting with parallel or opposed spins. The first, coarse run had moments, which died in the relaxation."]}, "run_times": {"relaxation_and_ground_state": ["The learned potential PET-MAD, first guess at the structure, which DFT may not use (10 atoms): 18 s on 4 vCPUs (AMD EPYC).", "r²SCAN single point, 3 runs (10 atoms): from 16 s to 25 s (both of those: 192 k-points, light settings) on 4 vCPUs (Intel Xeon), summing to 60 s.", "r²SCAN single point, 9 runs: from 7 s (10 atoms, 192 k-points, spin-polarised, light settings) to 36 s (20 atoms, 96 k-points, spin-polarised, light settings) on 16 vCPUs, summing to 2.4 min.", "r²SCAN relaxation, 2 runs (10 atoms, 240 k-points, spin-polarised, 6 steps): 47 to 65 s each on 16 vCPUs (Intel Xeon).", "r²SCAN single point with band energies (10 atoms, 240 k-points, bands at 314 k-points): 9 s on 16 vCPUs (AMD EPYC).", "Together these used 76 vCPU-minutes."]}}